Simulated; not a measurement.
{"material": "amorphous C₈₉Si₁₁ at 3.146 g/cm³", "family": "covalent amorphous films", "design": {"base": "C", "second": "Si", "second_percent": 11, "third": null, "third_percent": 0, "fourth": null, "fourth_percent": 0, "packing": 100}, "nominal_atomic_percent": {"C": 89.0, "Si": 11.0}, "method": "One cell of this glass, which learned potentials quenched from the melt and DFT then relaxed. One cell's values scatter about the glass's. Springs hindered gas molecules from forming while it was hot, and where there is Si they also hinder any O from bonding to C or H. The density is an input. So fast a quench leaves far more dangling bonds than a real film has, and the composition may really crystallise or unmix. VASP then calculated the cells in r²SCAN+rVV10 at one k-point, without spin. A learned potential proposes how the ions follow a strain or a field, and directions in which it slides are pinned. That can leave one cell's modulus a fifth too high. The moduli are Voigt's averages, an upper bound. Neighbours are counted within 0.4 Å of the sum of their covalent radii but not across four-membered rings, and their means are over the atoms other than hydrogen. The mean bond length averages each kind of bond's median, and leaves out bonds to hydrogen. The formation energy is from the elements' crystals and molecules, with no correction. The electrons' responses are plain r²SCAN's. The spectrum is of independent electrons on a finer mesh, with the empty bands raised by HSE06's shift. The index is at 633 nm, from ε∞ in a finite field, with that spectrum's dispersion.", "check_against_measurements": {"summary": "Against measurements on deposited films, at their measured densities, this method's mean error, and its root-mean-square error in a change, were: Young's modulus 15% high and 31% (9 cases, and 4 with no value); index 31% high and 76% (10 cases, and 7 with no value); dielectric constant κ 4% low and 23% (13 cases, and 1 with no value). Over amorphous materials of all sorts, they were 1% high and 2% for 50 bond lengths, and 1% high and 13% for 53 coordination numbers. The index did no better than predicting no change. No formation energy or thermal conductivity was compared.", "properties": {"Young's modulus": {"bar": "missed, with an error in a change of 31%, against a bar of 22% and 143% for predicting no change", "least_change_taken_as_resolved": "37%"}, "dielectric constant κ": {"bar": "missed, with an error in a change of 23%, against a bar of 15% and 40% for predicting no change", "least_change_taken_as_resolved": "27%"}, "mean bond length": {"bar": "missed, with an error in a change of 2.7% among films, against a bar of 2% and 22% for predicting no change", "least_change_taken_as_resolved": "4%"}, "mean coordination number": {"bar": "missed, with an error in a change of 13% (15% among films), against a bar of 10% and 69% for predicting no change", "least_change_taken_as_resolved": "17%"}}, "failed": {"refractive index": "an error in a change of 76%, against a bar of 3.5% and 18% for predicting no change"}}, "atoms_in_the_cell": {"C": 89, "Si": 11}, "density_g_per_cm3": 3.146, "youngs_modulus_gpa": 536.687, "mean_coordination": 3.84, "mean_bond_length_angstrom": 1.62, "formation_energy_ev_per_atom": 0.654, "pressure_gpa": 5.09, "bulk_modulus_gpa": 270.203, "shear_modulus_gpa": 229.557, "failures": [], "structure_from_the_learned_potential": {"cubic_cell_side_angstrom": 8.993, "positions_angstrom": {"C": [[5.514, 2.599, 0.453], [2.36, 6.302, 5.001], [2.206, 7.759, 6.914], [8.976, 5.429, 6.005], [6.487, 5.865, 8.91], [7.554, 7.262, 2.819], [3.823, 8.068, 4.41], [1.964, 3.782, 6.704], [4.967, 6.036, 5.148], [3.076, 6.591, 0.477], [8.323, 6.629, 1.629], [1.675, 7.297, 2.327], [0.823, 6.392, 8.953], [8.654, 6.148, 8.368], [6.941, 3.225, 4.013], [0.158, 3.265, 4.941], [0.591, 2.399, 3.71], [1.369, 2.263, 7.205], [3.992, 5.254, 7.76], [3.806, 0.428, 8.384], [8.666, 0.561, 2.277], [4.105, 5.535, 0.23], [7.164, 6.173, 3.857], [6.444, 5.231, 2.934], [7.93, 3.942, 4.756], [1.57, 7.716, 4.696], [4.331, 3.804, 7.52], [6.206, 6.746, 4.756], [5.812, 4.132, 3.777], [2.448, 1.262, 4.756], [0.728, 7.247, 3.587], [5.8, 2.638, 1.924], [5.387, 5.853, 0.738], [1.142, 8.477, 6.049], [8.58, 8.964, 8.919], [7.683, 6.391, 0.34], [2.515, 8.769, 4.07], [3.37, 3.402, 6.387], [3.478, 4.278, 1.0], [7.476, 4.416, 2.091], [5.113, 4.5, 5.031], [7.771, 1.197, 5.117], [5.481, 1.308, 3.998], [6.411, 8.703, 1.227], [8.191, 5.621, 7.161], [2.702, 6.283, 1.921], [0.44, 5.637, 3.638], [2.12, 6.354, 6.47], [1.653, 1.823, 1.081], [6.607, 0.25, 7.503], [1.323, 1.202, 5.814], [1.705, 5.015, 4.391], [7.314, 2.955, 2.548], [0.863, 4.246, 1.549], [6.18, 7.748, 2.343], [8.612, 2.912, 8.978], [2.094, 4.836, 1.112], [6.696, 1.866, 4.426], [7.879, 8.658, 5.082], [8.953, 2.432, 7.728], [0.157, 1.778, 5.008], [3.779, 4.323, 2.577], [8.482, 8.252, 3.488], [8.696, 8.416, 6.389], [0.66, 7.207, 1.182], [7.772, 0.175, 1.088], [2.445, 5.278, 7.457], [8.284, 5.385, 4.596], [5.816, 8.285, 6.622], [6.535, 7.999, 5.334], [2.777, 3.886, 3.868], [1.043, 4.295, 5.599], [0.905, 8.579, 0.498], [6.742, 5.379, 7.384], [2.234, 8.78, 2.523], [4.058, 3.154, 8.977], [1.095, 0.489, 1.686], [4.945, 3.483, 2.822], [4.81, 1.979, 2.838], [3.831, 3.746, 5.028], [8.863, 5.089, 2.207], [3.921, 5.91, 2.801], [2.102, 2.384, 3.697], [0.515, 2.821, 1.257], [5.411, 6.21, 2.166], [8.656, 2.17, 2.478], [8.059, 8.765, 7.601], [1.998, 5.728, 8.807], [3.755, 6.552, 4.34]], "Si": [[6.015, 3.811, 6.611], [5.533, 0.692, 8.966], [3.976, 8.751, 6.452], [7.019, 3.837, 0.334], [3.002, 1.504, 2.311], [7.329, 1.918, 6.837], [2.571, 8.162, 8.654], [5.253, 6.439, 6.915], [5.407, 8.527, 3.829], [2.696, 1.881, 8.552], [4.056, 1.823, 5.48]]}}, "structure_relaxed_by_dft": {"cubic_cell_side_angstrom": 8.993, "positions_angstrom": {"C": [[5.52, 2.63, 0.427], [2.348, 6.299, 4.985], [2.131, 7.709, 6.933], [0.033, 5.473, 5.991], [6.504, 5.821, 8.906], [7.561, 7.264, 2.811], [3.8, 8.077, 4.396], [1.96, 3.8, 6.724], [4.97, 6.045, 5.138], [3.096, 6.583, 0.484], [8.34, 6.627, 1.622], [1.678, 7.309, 2.314], [0.844, 6.418, 8.948], [8.662, 6.135, 8.357], [6.938, 3.226, 3.998], [0.133, 3.267, 4.956], [0.568, 2.436, 3.728], [1.342, 2.235, 7.216], [3.965, 5.239, 7.757], [3.823, 0.428, 8.328], [8.674, 0.583, 2.287], [4.094, 5.506, 0.232], [7.173, 6.179, 3.839], [6.445, 5.235, 2.93], [7.85, 3.952, 4.865], [1.563, 7.702, 4.689], [4.345, 3.795, 7.502], [6.204, 6.775, 4.732], [5.8, 4.136, 3.764], [2.416, 1.275, 4.759], [0.726, 7.238, 3.572], [5.805, 2.639, 1.908], [5.378, 5.803, 0.73], [1.134, 8.464, 6.044], [8.597, 0.025, 8.908], [7.688, 6.376, 0.342], [2.493, 8.775, 4.075], [3.355, 3.354, 6.411], [3.459, 4.26, 0.999], [7.472, 4.433, 2.105], [5.105, 4.519, 5.018], [7.748, 1.196, 5.141], [5.501, 1.291, 3.982], [6.444, 8.704, 1.213], [8.209, 5.63, 7.153], [2.69, 6.258, 1.917], [0.426, 5.623, 3.621], [2.074, 6.326, 6.463], [1.668, 1.838, 1.1], [6.628, 0.198, 7.509], [1.301, 1.196, 5.83], [1.713, 5.003, 4.377], [7.324, 2.967, 2.56], [0.84, 4.248, 1.536], [6.195, 7.738, 2.304], [8.613, 2.931, 0.023], [2.081, 4.845, 1.115], [6.689, 1.855, 4.412], [7.869, 8.658, 5.074], [8.922, 2.388, 7.773], [0.135, 1.786, 5.028], [3.771, 4.312, 2.577], [8.478, 8.259, 3.489], [8.69, 8.391, 6.383], [0.673, 7.239, 1.159], [7.785, 0.214, 1.091], [2.417, 5.239, 7.455], [8.284, 5.4, 4.595], [5.822, 8.276, 6.625], [6.555, 7.955, 5.377], [2.775, 3.877, 3.862], [1.041, 4.292, 5.594], [0.921, 8.63, 0.5], [6.748, 5.413, 7.393], [2.232, 8.776, 2.519], [4.063, 3.157, 8.967], [1.104, 0.505, 1.687], [4.945, 3.473, 2.801], [4.824, 1.96, 2.824], [3.847, 3.712, 5.009], [8.844, 5.118, 2.199], [3.924, 5.899, 2.798], [2.087, 2.402, 3.71], [0.504, 2.816, 1.279], [5.405, 6.181, 2.145], [8.66, 2.185, 2.496], [8.067, 8.75, 7.599], [2.003, 5.715, 8.819], [3.752, 6.553, 4.346]], "Si": [[6.091, 3.834, 6.545], [5.544, 0.712, 8.95], [4.045, 8.852, 6.455], [7.026, 3.867, 0.355], [3.005, 1.518, 2.341], [7.308, 1.889, 6.852], [2.599, 8.163, 8.653], [5.214, 6.412, 6.924], [5.374, 8.516, 3.757], [2.698, 1.885, 8.534], [4.006, 1.874, 5.478]]}}, "run_times": ["melt and quenches on learned NEPs in LAMMPS, and an anneal on PET-MAD-S 1.6, 6 runs (100 atoms): 4,464 to 6,535 s each on 4 vCPUs (AMD EPYC, Intel Xeon).", "r²SCAN+rVV10 relaxation in VASP, 6 runs (100 atoms): 288 to 697 s each on 16 vCPUs (AMD EPYC, Intel Xeon).", "r²SCAN response to a field in VASP, with no result, 3 runs: 32 to 2,610 s each on 16 vCPUs (AMD EPYC).", "r²SCAN+rVV10 elastic constants in VASP, 6 runs (100 atoms): 400 to 1,058 s each on 16 vCPUs (AMD EPYC, Intel Xeon).", "HSE06 levels in VASP, 4 runs (100 atoms): 47 to 104 s each on 16 vCPUs (AMD EPYC).", "r²SCAN optical spectrum in VASP, 4 runs (100 atoms): 177 to 323 s each on 16 vCPUs (AMD EPYC).", "r²SCAN response to a field in VASP (100 atoms): 793 s on 16 vCPUs (AMD EPYC).", "a step, with no result: 270 s on 16 vCPUs (AMD EPYC)."]}